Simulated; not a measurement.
{"formula": "C13H11ClN2O2", "space_group": "P-1", "property": "relaxed structure and formation energy", "method": {"name": "r²SCAN+rVV10", "program": "dft", "known_error": "On molecular and organic crystals with hydrogen in our tests, none with a Hubbard U, it put 14 formation energies 0.1 eV per atom below their measured enthalpies, and made volumes 5% too small, on average. Its competing phases and elements may have used any of our builds. Put on one zero, their energies agreed within 0.13 meV per atom in nine of ten, but about one magnetic run in fifty ended in another state."}, "notes": ["The hull is built from a list of measured and predicted phases of these elements, in the same method. Most of those were relaxed by a learned potential and then loosely by DFT, which in a few left the potential's cell as it was.", "The formation energy leaves out zero-point energy, which matters with so much hydrogen, and in our tests those of compounds rich in N–H bonds lay 0.06 to 0.19 eV per atom below their measured enthalpies.", "The cohesive energy is relative to free atoms, and not to free molecules.", "An organic compound can lie far above the hull and still keep, since its bonds change only over high barriers.", "The groups are judged by their atoms' distances, and leave out bonds to metals.", "A label such as C1 counts that element's sites, in the structure's order.", "The formation energy is relative to graphite, H₂ molecules, O₂ molecules, N₂ molecules and Cl₂ molecules.", "Our list of phases has no other structure of this formula, so none was compared.", "In a crystal of molecules, the gap in r²SCAN+rVV10 was typically 35 to 45% narrower than by G₀W₀ in our tests."], "structure": {"cell": {"a": 4.857, "b": 9.79, "c": 12.407, "alpha": 104.82, "beta": 95.93, "gamma": 99.66}, "sites": [["C", "2i", 0.0144, 0.0459, 0.3591], ["C", "2i", 0.098, 0.3981, 0.7699], ["C", "2i", 0.1175, 0.3619, 0.9554], ["C", "2i", 0.155, 0.7305, 0.0818], ["C", "2i", 0.1612, 0.693, 0.2673], ["C", "2i", 0.1749, 0.8566, 0.6659], ["C", "2i", 0.2607, 0.7538, 0.5814], ["C", "2i", 0.2893, 0.7552, 0.189], ["C", "2i", 0.287, 0.8676, 0.7772], ["C", "2i", 0.3125, 0.7253, 0.3832], ["C", "2i", 0.4525, 0.6719, 0.6083], ["C", "2i", 0.4761, 0.7864, 0.8056], ["C", "2i", 0.4392, 0.3116, 0.2804], ["H", "2i", 0.0567, 0.2646, 0.5527], ["H", "2i", 0.1102, 0.0627, 0.6539], ["H", "2i", 0.171, 0.037, 0.302], ["H", "2i", 0.1258, 0.0828, 0.4451], ["H", "2i", 0.2092, 0.4544, 0.7176], ["H", "2i", 0.2469, 0.7808, 0.0221], ["H", "2i", 0.2886, 0.3742, 0.2588], ["H", "2i", 0.4218, 0.4953, 0.9035], ["H", "2i", 0.4962, 0.8253, 0.2165], ["H", "2i", 0.4408, 0.2004, 0.1074], ["H", "2i", 0.5196, 0.5976, 0.5406], ["O", "2i", 0.2566, 0.3894, 0.0514], ["O", "2i", 0.4263, 0.2517, 0.599], ["N", "2i", 0.1504, 0.7315, 0.4667], ["N", "2i", 0.2265, 0.4244, 0.8763], ["Cl", "2i", 0.1869, 0.9904, 0.8871]], "relaxed_in": "r²SCAN+rVV10", "before_relaxation": {"source": "a measured one from the Crystallography Open Database", "space_group": "P-1", "cell": {"a": 4.912, "b": 10.304, "c": 12.588, "alpha": 105.89, "beta": 96.42, "gamma": 99.36}, "sites": [["C", "2i", 0.0026, 0.0503, 0.3593], ["C", "2i", 0.1018, 0.3933, 0.7689], ["C", "2i", 0.1259, 0.3621, 0.9524], ["C", "2i", 0.1407, 0.7301, 0.0875], ["C", "2i", 0.1488, 0.6959, 0.2701], ["C", "2i", 0.1758, 0.8534, 0.6654], ["C", "2i", 0.2463, 0.751, 0.5816], ["C", "2i", 0.2723, 0.7563, 0.1939], ["C", "2i", 0.2869, 0.8634, 0.7758], ["C", "2i", 0.2985, 0.7265, 0.3863], ["C", "2i", 0.4234, 0.6669, 0.6069], ["C", "2i", 0.4636, 0.7817, 0.8018], ["C", "2i", 0.466, 0.3155, 0.2827], ["H", "2i", 0.0404, 0.279, 0.5517], ["H", "2i", 0.1149, 0.033, 0.6389], ["H", "2i", 0.1159, 0.0288, 0.302], ["H", "2i", 0.121, 0.0932, 0.4306], ["H", "2i", 0.1864, 0.4357, 0.7212], ["H", "2i", 0.2245, 0.7725, 0.0396], ["H", "2i", 0.3438, 0.37, 0.2661], ["H", "2i", 0.3862, 0.4796, 0.8968], ["H", "2i", 0.4468, 0.815, 0.2173], ["H", "2i", 0.4657, 0.2075, 0.1239], ["H", "2i", 0.4674, 0.599, 0.5496], ["O", "2i", 0.2606, 0.3912, 0.0478], ["O", "2i", 0.4455, 0.2528, 0.5949], ["N", "2i", 0.1373, 0.7309, 0.467], ["N", "2i", 0.2298, 0.4212, 0.8754], ["Cl", "2i", 0.2017, 0.986, 0.886]]}}, "values": {"formation_energy_eV_per_atom": -0.198, "energy_above_hull_meV_per_atom": 221, "cohesive_energy_eV_per_atom": 5.11, "band_gap_eV": 3.38, "gap_is_direct": false, "least_direct_gap_eV": 3.42, "density_g_per_cm3": 1.57, "volume_Å3_per_atom": 9.58, "magnetic_order": "none", "covalent_groups_of_non_metals_per_formula_unit": {"C13H11ClN2O2": 1}, "dimensions_of_bonding": 0, "is_polar": false, "nearest_neighbours_Å": {"H–N": 1.02, "C–H": 1.08, "C–O": 1.24, "C–C": 1.36, "C–Cl": 1.74}, "neighbours": {"C1": "3 H (2 at 1.09 and 1 at 1.10 Å) and 1 C at 1.50 Å", "C2": "1 H at 1.08 Å, 1 N at 1.34 Å and 1 C at 1.37 Å (N–C–C 121°)", "C3 and C10": "1 O at 1.24 to 1.25 Å, 1 N at 1.36 to 1.39 Å and 1 C at 1.43 to 1.48 Å", "C4, C8, C11, C12 and C13": "1 H at 1.08 Å and 2 C at 1.36 to 1.43 Å (C–C–C 119 to 121°)", "C5 and C6": "3 C at 1.37 to 1.50 Å", "C7": "2 C at 1.39 and 1.41 Å and 1 N at 1.42 Å", "C9": "2 C at 1.39 and 1.40 Å (124° apart) and 1 Cl at 1.74 Å", "H1": "1 N at 1.02 Å, facing 1 O at 1.86 Å (N–H···O 175°)", "H2, H3, H4, H5, H6, H7, H9, H10 and H11": "1 C at 1.08 to 1.10 Å", "H8": "1 N at 1.04 Å, facing 1 O at 1.71 Å (N–H···O 180°)", "O1 and O2": "1 C at 1.24 to 1.25 Å", "N1 and N2": "1 H at 1.02 to 1.04 Å and 2 C at 1.34 to 1.42 Å (C–N–C 124°)", "Cl": "1 C at 1.74 Å"}, "lowest_mixture_of_other_formulas": [{"formula": "C", "share_of_atoms": 0.448}, {"formula": "NH3·H2O", "space_group": "Pbca", "share_of_atoms": 0.241, "formation_energy_eV_per_atom": -0.675}, {"formula": "NH4Cl", "space_group": "P-43m", "share_of_atoms": 0.207, "formation_energy_eV_per_atom": -0.706, "structure_is_from": "the Materials Project"}, {"formula": "H2O", "space_group": "R-3", "share_of_atoms": 0.103, "formation_energy_eV_per_atom": -1.067, "structure_is_from": "the Materials Project"}], "energy_above_that_mixture_meV_per_atom": 221}, "measured": ["Measured at 268 K: a = 4.912 Å, b = 10.304 Å, c = 12.588 Å, α = 105.89°, β = 96.42° and γ = 99.36° (Tian and Long, IUCrData, 2023; COD 1569532). The relaxed volume is 6.8% smaller. In the measured cell, the relaxed fractional coordinates put every atom but H within 0.15 Å of its measured place, and every H within 0.32 Å. A measured place of H is often rough, above all where it was found with X-rays, which hardly see H and put it too near the atom that it is bonded to."], "notes_on_the_results": {"notes": ["DFT reaches this structure both by itself and after a learned potential has taken the relaxation's first steps. No distortion of lower symmetry was looked for, except any that an order of spins or orbitals brings, so the crystal may be unstable against one.", "Its volume ends 7% smaller than in the measured structure from which it began. The calculation leaves out thermal and zero-point expansion.", "The strongest bonds, judged by their lengths, form separate C₁₃H₁₁O₂N₂Cl groups, and the shortest contact between those is H–O at 1.71 Å. Between atoms other than H it is O–N at 2.76 Å.", "No moments survive from a start with parallel spins.", "The band gap is indirect, from the zone-boundary point k = (0.5, 0, 0) to a point near k = (−0.26, 0.59, 0.06). The least direct gap lies at a point near k = (0.3, 0.12, 0.25). Here k is in the reciprocal axes of the conventional cell."]}, "run_times": {"relaxation_and_ground_state": ["The learned potential PET-MAD, first guess at the structure, which DFT may not use (58 atoms): 45 s on 4 vCPUs (AMD EPYC).", "r²SCAN+rVV10 single point, 2 runs (58 atoms, spin-polarised): 16 s (16 k-points) and 20 s (20 k-points) on 16 vCPUs (Intel Xeon).", "r²SCAN+rVV10 relaxation, 4 runs (58 atoms): from 14 s (20 k-points, 2 steps) to 50 s (16 k-points, 14 steps) on 16 vCPUs (Intel Xeon), summing to 2.5 min.", "r²SCAN+rVV10 single point with band energies, 2 runs (58 atoms, 20 k-points): 35 s (bands at 60 k-points) and 37 s (bands at 102 k-points) on 16 vCPUs (Intel Xeon).", "Together these used 71 vCPU-minutes."]}}